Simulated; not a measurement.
{"formula": "Mg3Rh4Sn", "space_group": "P4/mmm", "property": "orbital make-up of the electronic states", "method": {"name": "r²SCAN, with Löwdin's projections of the states", "program": "our DFT code", "known_error": "In our tests on 61 crystals, our DFT code and VASP agreed within 0.05 eV on a centre and 1 point on a share nine times in ten, but another choice of orbitals often changes a share by 10 to 60% of itself, and typically moves a centre by 0.1 eV, or by 0.3 for an early metal's d and 0.7 for a metal's p."}, "notes": ["Our DFT code projects the states on free atoms' orbitals, made orthogonal by Löwdin's method, and our own script averages over energy, so counts and shares are approximate.", "A shell's centre is the mean energy of the middle 80% of its filled states, over all its element's atoms, and its marks are the means around their 10% and 90% points. Its count includes its share of the bonds, so a formally empty shell has one too.", "Energies are from the Fermi level, and states are counted down to −12 eV, or −17 for Sn 5s and Sn 5p. A shell may have gaps between its marks, so its centre is a mean and needn't be a level. Weight in a distant band can pull a mark far out, and the centre too.", "Densities of states are of both spins, and are converged to about 5%, except beside narrow peaks and in dips. Those at the Fermi level are averaged over about 0.1 eV, so beside a steep edge they take in its tail.", "The rest of the states lies in shells that aren't named, such as most elements' outer s, or in no orbital, as between the atoms. Most metals' empty p shells aren't projected on, so their neighbours' counts and shares take in part of that weight.", "These states are calculated without spin–orbit coupling, which would split Sn 5p."], "values": {"filled_shells": {"Rh 4d": {"electrons_per_atom": 8.7, "centre_eV": -2.06, "lower_mark_eV": -3.8, "upper_mark_eV": -0.8}, "Sn 5s": {"electrons_per_atom": 1.4, "centre_eV": -8.3, "lower_mark_eV": -9.4, "upper_mark_eV": -3.3}, "Sn 5p": {"electrons_per_atom": 2.9, "centre_eV": -3.89, "lower_mark_eV": -5.6, "upper_mark_eV": -1.1}}, "states_at_the_fermi_level_per_eV_per_atom": 0.33, "mean_states_per_eV_per_atom_in_ranges_from_the_fermi_level": {"−1.5 to 0 eV": 1.21, "−0.3 to 0 eV": 0.37, "0 to 0.3 eV": 0.3, "0 to 1.5 eV": 0.28}, "shares_at_the_fermi_level_percent": {"Rh 4d": 66, "Sn 5p": 9, "Sn 5s": 2, "the rest": 24}, "states_at_the_fermi_level_per_eV_per_atom_of_its_element": {"Rh 4d": 0.43, "Sn 5s": 0.04, "Sn 5p": 0.23}}, "structure": {"cell": {"a": 4.405, "c": 6.226}, "sites": [["Mg", "1a", 0, 0, 0], ["Mg", "1b", 0, 0, 0.5], ["Mg", "1c", 0.5, 0.5, 0], ["Rh", "4i", 0, 0.5, 0.2503], ["Sn", "1d", 0.5, 0.5, 0.5]], "relaxed_in": "r²SCAN", "starting_structure": "a calculated one from the Open Quantum Materials Database"}, "ground_state": {"method": "r²SCAN", "program": "our DFT code", "energy_above_hull_meV_per_atom": 0, "magnetic_order": "none"}, "notes_on_the_results": {"notes": ["Within 1.5 eV of the Fermi level the density of states, per eV and atom and averaged over about 0.1 eV, is highest (2.23) at −1.25 eV. It stays above half of that from −2.12 to −0.68 eV, which reaches beyond those 1.5 eV. Within 1.5 eV of the Fermi level it is lowest (0.14) at +0.55 eV."]}, "run_times": {"this_property": ["Our DFT code, r²SCAN single point with density of states (8 atoms, 384 k-points, 2,475-point k-mesh for the density of states): 12 s on 16 vCPUs (AMD EPYC)."]}}